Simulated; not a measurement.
{"formula": "ScV2Ga4", "space_group": "I4/mmm", "property": "magnetic moments under pressure", "method": {"name": "r²SCAN, from cells of slightly less and more volume with the shape and atoms relaxed, at 0 K", "program": "dft", "known_error": "In our tests of r²SCAN on three strongly magnetic metals, the net moment's fall with pressure was within 12% of the measured one in two of them, but three times too small in YFe₂, and in 29 crystals whose d ln m/d ln V was 1 or more, another meta-GGA found no magnetic order in half, and typically differed by a factor of two in the rest."}, "caution": "The crystal's structure or ground state is in some doubt; see the notes after the results.", "structure": {"cell": {"a": 6.468, "c": 5.24}, "sites": [["Sc", "2a", 0, 0, 0], ["V", "4d", 0, 0.5, 0.25], ["Ga", "8h", 0.301, 0.301, 0]], "relaxed_in": "r²SCAN", "starting_structure": "a calculated one from the Materials Project"}, "values": {"log_moment_slope_with_log_volume": 2.42, "hydrostatic_bulk_modulus_GPa": 108}, "ground_state": {"method": "r²SCAN", "program": "dft", "energy_above_hull_meV_per_atom": 0, "magnetic_order": "antiferromagnetic"}, "notes_on_the_results": {"notes": ["With 2% less and more volume (steps of 0.02 in ln V), and the shape and atoms relaxed, in the same magnetic order, the pressure changes by +2.27 and −2.06 GPa, which is a bulk modulus of 108 GPa. Each 1% of volume changes a by 0.30% and c by 0.41%.", "The integral of the spin density's size, which is 0.60 μB per atom, changes by −4.93% when squeezed and by +4.77% when stretched, so d ln m/d ln V is 2.42.", "The remaining notes are on the crystal's structure and ground state.", "Only some starts reach its moments, and DFT often gives such a metal moments that the real one lacks, so this one's may not be real."]}, "run_times": {"this_property": ["r²SCAN relaxation in a fixed cell, 5 runs (14 atoms, 384 k-points, spin-polarised): from 20 s (1 step) to 26 s (2 steps) on 16 vCPUs (AMD EPYC), summing to 1.9 min."]}}